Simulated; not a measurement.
{"material": "amorphous SiO₂/largely crystalline HfO₂ with an oxide layer of 50% Nb and 50% Zr", "family": "dipole layers between amorphous silica and largely crystalline hafnia", "design": {"dopant": "Nb", "codopant": "Zr", "share": 50}, "added_cations_1e14_per_cm2": {"Nb": 3.63, "Zr": 3.63}, "method": "Learned potentials made this structure. NEP89 quenched the two films, and PET-MAD relaxed them, and then, with every mass set to 25 u, melted the middle of the stack at 5000 K, held it at 3200 K for 4.5 ps, cooled it to 1400 K in 9 ps and then to 100 K, and relaxed it. r²SCAN at 500 eV (PAW, Γ point, dipole correction) then relaxed it for up to 12 steps, towards 0.12 eV/Å. Atoms tagged 0 stayed where the potentials put them, and those tagged 2 moved as one body. The undoped stacks' and crystalline oxides' values were calculated beforehand in the DFT code, with the same PAW files. A threshold shift is the vacuum step of a blank, which is the same stack with a layer of HfO₂, less this stack's.", "check_against_measurements": "This method missed its check: for six elements, differences between mean shifts were 0.32 V off, where 0.25 was allowed and predicting no change gives 0.44. That supports a large change's direction, and not its size. The other quantities are unchecked. No measured shift was compared for Nb. No measured shift was compared for Zr.", "limits": "There is no silicon channel, gate metal or fixed charge, and the layer was put at the interface by hand. The potentials have no explicit long-range electrostatics. PET-MAD's energies favour large dipoles more than r²SCAN's do, so it probably exaggerates differences between layers. The slab's free faces can set its gap. The melt's height is fixed by an assumed volume for each oxide, which the added thickness mostly repeats.", "note": "This is one small glass. Its step scatters from glass to glass by 0.6 to 1.2 V, depending on the layer, so only the mean of many is a prediction. A state's shares are as the DFT code divides it among the atoms, and another division would give other shares.", "zero_of_the_shifts": "The blank only adds HfO₂ to HfO₂, which should shift nothing, yet its vacuum step lies 0.26 ± 0.05 V from that of the stack with no layer, for an unknown cause. So the zero of these shifts is unsure by about that much, and those from the blank were mostly more negative than the measured ones. This layer's mean shift is negative from the blank and positive from the stack with no layer, so the calculation doesn't show which way it moves a threshold.", "threshold_shift_of_all_cells_V": {"mean": -0.132, "standard_error": 0.067, "cells": 126, "mean_from_the_stack_with_no_layer": 0.133}, "r2SCAN": {"vacuum_step_hafnia_less_silica_eV": -1.471, "slab_gap_eV": 3.535, "highest_filled_state_shares": {"O": 0.94, "Si": 0.01, "Hf": 0.03, "Nb": 0.01, "Zr": 0.01}, "lowest_empty_state_shares": {"O": 0.32, "Si": 0.0, "Hf": 0.06, "Nb": 0.61, "Zr": 0.01}, "threshold_shift_V": -0.073, "largest_force_left_eV_per_angstrom": 0.082, "dopants": {"Nb": {"effective_coordination_number": 5.31, "oxygen_bond_angstrom": 1.964, "share_of_its_oxygens_on_Si": 0.14, "share_of_its_oxygens_on_Hf": 0.67}, "Zr": {"effective_coordination_number": 4.42, "oxygen_bond_angstrom": 2.015, "share_of_its_oxygens_on_Si": 0.47, "share_of_its_oxygens_on_Hf": 0.41}}, "Si_O_Si_bridges": 42, "oxygens_on_one_Si": 12, "O_O_bonds": 0}, "structure_from_the_learned_potentials": {"cell_angstrom": [10.5, 10.5, 30.0], "elements": "O Si Si Si O O O Si O O O O O O O Si O O Si Si O O Si O O Si O O Si O Si O Si O Si O O O Si O O O O O Si Si O O O Si O O O O Si O O Si O O O O O Si O Si O Si Si Si O O O O O Hf O Hf O O Hf Hf Hf Hf Hf O O O Hf O O O O Hf O Hf O O O O O O O O O O O O O Hf O Hf Hf O Hf Hf O O O O Hf Hf O O O Hf O O Hf O Hf Hf Hf O O O Hf O O O O Hf O O O O Nb Zr O O O Nb O O O O O O Zr O Nb O O O O Nb O Zr O Zr", "tags": "11101010011010101100010010001110100001111110111101101010100001010011101011112111111121212122222122121222122212212221111121112221112222112212212111111111111111111111111111", "positions_angstrom": [[5.248, 8.096, 17.223], [5.885, 8.609, 10.405], [4.118, 0.448, 15.043], [6.634, 8.382, 7.704], [3.076, 4.399, 14.98], [3.826, 2.789, 9.019], [10.2, 7.505, 11.246], [9.465, 2.589, 8.472], [0.504, 2.255, 8.008], [0.438, 4.779, 15.172], [0.757, 5.281, 10.336], [0.215, 10.23, 7.966], [6.355, 7.063, 10.78], [9.564, 5.928, 6.284], [4.361, 8.51, 9.833], [0.152, 10.073, 6.33], [7.562, 0.745, 14.0], [6.114, 1.954, 11.994], [8.408, 1.641, 6.035], [4.251, 2.934, 7.479], [5.741, 6.997, 7.706], [4.86, 5.27, 17.178], [5.97, 5.375, 7.627], [7.142, 5.053, 6.563], [9.492, 7.022, 13.863], [5.689, 0.572, 6.297], [8.088, 7.968, 7.161], [10.138, 7.206, 8.595], [9.349, 2.654, 11.59], [3.952, 1.047, 11.032], [5.753, 5.545, 10.428], [8.391, 1.663, 7.67], [3.035, 2.146, 10.295], [6.766, 9.087, 9.146], [2.854, 0.858, 6.343], [1.548, 0.157, 5.671], [4.211, 0.313, 5.627], [1.628, 1.277, 10.09], [0.468, 6.852, 9.96], [6.471, 3.395, 14.166], [5.858, 4.589, 11.721], [9.318, 1.146, 12.08], [0.207, 3.351, 12.053], [4.683, 4.481, 7.18], [10.005, 8.089, 12.741], [3.444, 7.315, 10.412], [2.217, 6.79, 14.847], [9.252, 2.448, 10.015], [3.076, 2.492, 6.418], [6.612, 3.402, 12.571], [1.713, 5.3, 12.833], [6.43, 4.784, 9.063], [1.96, 7.487, 9.809], [9.149, 4.119, 8.075], [1.813, 5.234, 14.474], [2.651, 0.53, 7.953], [2.622, 3.45, 11.17], [9.586, 7.378, 7.062], [9.504, 0.503, 5.637], [8.792, 3.213, 5.636], [6.974, 1.133, 5.446], [4.167, 5.88, 10.1], [6.045, 9.573, 6.791], [5.176, 0.656, 12.008], [5.433, 1.809, 7.334], [8.686, 4.574, 6.582], [5.915, 9.77, 11.542], [8.957, 0.291, 13.372], [1.343, 4.362, 11.567], [1.196, 0.878, 8.587], [4.496, 0.306, 13.457], [10.424, 8.464, 6.164], [6.679, 2.392, 19.079], [8.52, 2.604, 20.872], [1.458, 2.661, 20.618], [8.555, 6.64, 18.98], [10.188, 1.238, 22.738], [3.254, 3.981, 20.365], [5.056, 5.066, 20.156], [8.488, 5.155, 20.511], [4.965, 1.248, 19.388], [10.158, 3.891, 20.417], [10.127, 9.291, 20.418], [6.613, 8.987, 20.446], [6.688, 5.017, 24.127], [1.452, 5.224, 20.883], [4.939, 8.969, 24.491], [4.891, 2.637, 20.932], [4.939, 7.601, 23.021], [0.939, 8.764, 13.249], [3.184, 3.767, 22.541], [6.688, 6.485, 22.732], [10.191, 3.766, 22.544], [10.187, 5.016, 24.13], [3.186, 1.238, 22.736], [8.425, 1.23, 18.958], [4.935, 3.72, 24.492], [1.44, 8.966, 24.493], [7.143, 6.055, 15.5], [10.187, 6.486, 22.737], [4.77, 7.853, 20.827], [1.44, 3.719, 24.504], [1.437, 0.908, 24.554], [8.438, 0.912, 24.552], [4.948, 10.385, 20.849], [8.434, 6.164, 24.55], [6.695, 3.764, 22.544], [4.939, 0.91, 24.546], [7.279, 4.976, 18.352], [4.938, 2.351, 23.02], [6.695, 9.014, 22.538], [1.468, 1.231, 18.974], [1.437, 7.6, 23.018], [1.437, 6.162, 24.551], [8.438, 7.603, 23.019], [3.509, 3.472, 16.647], [1.573, 3.459, 17.237], [9.274, 6.088, 16.955], [8.301, 3.412, 16.308], [1.479, 7.865, 20.956], [10.188, 10.263, 24.124], [3.196, 9.269, 20.442], [3.266, 0.177, 18.902], [8.083, 8.229, 17.59], [3.19, 6.486, 22.736], [6.69, 10.266, 24.123], [10.19, 9.015, 22.537], [6.274, 10.178, 18.726], [6.794, 3.97, 20.364], [8.26, 10.335, 20.445], [1.437, 2.353, 23.027], [8.44, 2.355, 23.025], [3.187, 10.262, 24.123], [8.443, 3.72, 24.502], [1.439, 10.37, 20.599], [0.01, 5.24, 18.839], [3.187, 5.015, 24.128], [6.692, 1.237, 22.733], [9.885, 2.728, 18.679], [4.94, 6.163, 24.554], [8.441, 8.969, 24.494], [4.703, 6.649, 18.754], [3.187, 9.014, 22.536], [2.953, 7.82, 18.929], [8.932, 9.278, 12.797], [5.505, 0.214, 15.883], [8.786, 7.411, 15.63], [7.105, 1.849, 15.569], [3.475, 7.557, 12.025], [3.414, 1.761, 15.57], [8.506, 7.878, 20.831], [1.45, 6.551, 19.519], [10.393, 7.744, 19.05], [10.273, 8.551, 15.988], [10.187, 0.177, 18.942], [6.602, 7.251, 19.334], [7.428, 8.704, 15.247], [5.623, 2.967, 16.534], [0.861, 10.136, 15.6], [8.164, 3.571, 12.143], [6.661, 4.683, 16.597], [10.118, 0.609, 14.471], [2.89, 5.389, 18.857], [2.97, 9.724, 15.113], [1.237, 0.752, 17.052], [6.61, 9.262, 16.912], [3.544, 2.7, 18.758], [10.243, 4.165, 16.956], [7.922, 0.662, 17.04], [2.748, 8.198, 13.695]]}, "structure_after_r2SCAN": {"cell_angstrom": [10.5, 10.5, 30.0], "elements": "O Si Si Si O O O Si O O O O O O O Si O O Si Si O O Si O O Si O O Si O Si O Si O Si O O O Si O O O O O Si Si O O O Si O O O O Si O O Si O O O O O Si O Si O Si Si Si O O O O O Hf O Hf O O Hf Hf Hf Hf Hf O O O Hf O O O O Hf O Hf O O O O O O O O O O O O O Hf O Hf Hf O Hf Hf O O O O Hf Hf O O O Hf O O Hf O Hf Hf Hf O O O Hf O O O O Hf O O O O Nb Zr O O O Nb O O O O O O Zr O Nb O O O O Nb O Zr O Zr", "tags": "11101010011010101100010010001110100001111110111101101010100001010011101011112111111121212122222122121222122212212221111121112221112222112212212111111111111111111111111111", "positions_angstrom": [[4.93, 7.418, 17.051], [5.883, 8.567, 10.399], [3.894, -0.106, 14.853], [6.634, 8.382, 7.704], [2.743, 3.669, 14.778], [3.826, 2.789, 9.019], [10.088, 7.201, 11.172], [9.465, 2.589, 8.472], [0.504, 2.255, 8.008], [0.113, 4.197, 14.974], [0.8, 5.132, 10.263], [0.215, 10.23, 7.966], [6.361, 7.026, 10.777], [9.564, 5.928, 6.284], [4.34, 8.434, 9.873], [0.152, 10.073, 6.33], [7.438, 0.428, 13.786], [6.079, 1.913, 11.921], [8.408, 1.641, 6.035], [4.251, 2.934, 7.479], [5.741, 6.997, 7.706], [4.532, 4.602, 16.911], [5.97, 5.375, 7.627], [7.142, 5.053, 6.563], [9.121, 6.611, 13.655], [5.689, 0.572, 6.297], [8.088, 7.968, 7.161], [10.138, 7.206, 8.595], [9.332, 2.518, 11.611], [3.951, 0.968, 10.959], [5.779, 5.502, 10.434], [8.391, 1.663, 7.67], [3.05, 2.113, 10.286], [6.766, 9.087, 9.146], [2.854, 0.858, 6.343], [1.548, 0.157, 5.671], [4.211, 0.313, 5.627], [1.618, 1.285, 10.086], [0.466, 6.707, 9.906], [6.271, 3.239, 14.177], [5.934, 4.555, 11.732], [9.329, 0.976, 12.021], [0.216, 3.218, 12.026], [4.683, 4.481, 7.18], [9.78, 7.707, 12.663], [3.449, 7.194, 10.396], [2.005, 6.134, 15.136], [9.2, 2.453, 10.02], [3.076, 2.492, 6.418], [6.581, 3.307, 12.593], [1.615, 5.206, 12.865], [6.43, 4.784, 9.063], [1.951, 7.368, 9.823], [9.149, 4.119, 8.075], [1.553, 4.687, 14.496], [2.651, 0.53, 7.953], [2.666, 3.394, 11.216], [9.586, 7.378, 7.062], [9.504, 0.503, 5.637], [8.792, 3.213, 5.636], [6.974, 1.133, 5.446], [4.198, 5.787, 10.046], [6.045, 9.573, 6.791], [5.154, 0.603, 11.97], [5.433, 1.809, 7.334], [8.686, 4.574, 6.582], [5.907, 9.723, 11.531], [8.873, 0.015, 13.215], [1.33, 4.246, 11.532], [1.196, 0.878, 8.587], [4.488, 0.345, 13.426], [10.424, 8.464, 6.164], [6.332, 1.68, 18.859], [8.178, 1.861, 20.658], [1.129, 1.935, 20.436], [8.196, 5.897, 18.729], [9.846, 0.493, 22.529], [2.92, 3.255, 20.153], [4.725, 4.334, 19.913], [8.145, 4.411, 20.275], [4.625, 0.517, 19.208], [9.825, 3.162, 20.205], [9.777, 8.531, 20.217], [6.284, 8.247, 20.246], [6.346, 4.272, 23.917], [1.12, 4.498, 20.666], [4.597, 8.224, 24.282], [4.543, 1.908, 20.726], [4.597, 6.856, 22.811], [0.734, 8.179, 13.312], [2.842, 3.021, 22.331], [6.346, 5.739, 22.523], [9.849, 3.021, 22.334], [9.845, 4.27, 23.92], [2.844, 0.492, 22.526], [8.09, 0.511, 18.837], [4.593, 2.974, 24.282], [1.098, 8.22, 24.283], [6.83, 5.591, 15.37], [9.845, 5.74, 22.527], [4.429, 7.109, 20.606], [1.098, 2.974, 24.294], [1.095, 0.163, 24.344], [8.096, 0.167, 24.343], [4.628, 9.639, 20.66], [8.092, 5.418, 24.341], [6.353, 3.019, 22.334], [4.597, 0.165, 24.336], [6.96, 4.263, 18.039], [4.596, 1.606, 22.81], [6.353, 8.269, 22.328], [1.091, 0.479, 18.827], [1.095, 6.855, 22.808], [1.095, 5.417, 24.341], [8.097, 6.857, 22.809], [3.162, 2.768, 16.494], [1.201, 2.724, 16.992], [9.013, 5.483, 16.729], [8.015, 2.742, 16.126], [1.144, 7.118, 20.748], [9.846, 9.517, 23.914], [2.858, 8.535, 20.244], [2.93, -0.53, 18.765], [7.778, 7.583, 17.43], [2.848, 5.741, 22.527], [6.348, 9.52, 23.913], [9.848, 8.27, 22.327], [5.987, 9.497, 18.559], [6.455, 3.257, 20.115], [7.921, 9.589, 20.293], [1.095, 1.608, 22.818], [8.098, 1.61, 22.816], [2.845, 9.517, 23.913], [8.101, 2.975, 24.292], [1.085, 9.617, 20.417], [-0.324, 4.503, 18.626], [2.845, 4.269, 23.918], [6.35, 0.491, 22.523], [9.582, 1.977, 18.506], [4.598, 5.417, 24.344], [8.099, 8.224, 24.284], [4.365, 5.94, 18.528], [2.845, 8.269, 22.326], [2.606, 7.094, 18.722], [8.852, 9.013, 12.612], [5.212, -0.447, 15.756], [8.526, 6.888, 15.49], [6.832, 1.195, 15.494], [3.47, 7.283, 12.02], [2.993, 1.004, 15.537], [8.16, 7.126, 20.62], [1.113, 5.825, 19.296], [10.06, 6.998, 18.851], [9.989, 8.042, 15.799], [9.824, -0.564, 18.77], [6.262, 6.516, 19.116], [7.153, 8.185, 15.085], [5.268, 2.275, 16.266], [0.709, 9.528, 15.342], [8.176, 3.384, 12.307], [6.288, 4.084, 16.218], [9.985, 0.188, 14.388], [2.558, 4.648, 18.624], [2.877, 9.084, 14.697], [1.004, -0.091, 16.944], [6.285, 8.6, 16.745], [3.22, 1.996, 18.549], [9.896, 3.491, 16.741], [7.61, -0.007, 16.882], [2.483, 7.34, 13.672]]}, "run_times": ["melt and quench of 2 cells with the learned potential PET-MAD, 64 runs (170 atoms): 2,002 to 7,638 s each on 4 vCPUs (AMD EPYC, Intel Xeon).", "r²SCAN relaxation, 128 runs (170 atoms): 120 to 1,322 s each on 16 vCPUs (AMD EPYC, Intel Xeon).", "HSE06 single point, 4 runs (170 atoms): 693 to 792 s each on 16 vCPUs (AMD EPYC)."]}